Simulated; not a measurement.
{"formula": "BaAgZnSb2", "space_group": "I-4m2", "property": "Bader charges", "method": {"name": "r²SCAN+rVV10, with Bader's analysis of the density", "program": "our DFT code", "known_error": "In our tests on over 100 crystals, our DFT code's and VASP's mean charges of an element differed by 0.01 e in the median, and by about 0.3 e at most, in perchlorates, where our DFT code's match a calculation with all the electrons."}, "notes": ["A Bader charge is not an oxidation state: in a salt it's usually smaller, and in an alloy it also counts how the atoms share the space.", "Our own script averages the atoms' charges, and gives any maximum of the density on a bond between two like atoms of a non-metal or metalloid to those atoms.", "Electrons between the atoms, as in an electride, count as an atom's unless the density has a maximum there.", "The values leave out spin–orbit coupling."], "values": {"mean_charges_e": {"Ba": 1.31, "Ag": -0.17, "Zn": 0.29, "Sb": -0.71}, "mean_basin_volumes_Å3": {"Ba": 28.3, "Ag": 22.3, "Zn": 17.6, "Sb": 33.5}}, "structure": {"cell": {"a": 4.533, "c": 13.166}, "sites": [["Ba", "2a", 0, 0, 0], ["Ag", "2c", 0, 0.5, 0.25], ["Zn", "2d", 0, 0.5, 0.75], ["Sb", "4e", 0, 0, 0.3726]], "relaxed_in": "r²SCAN+rVV10", "starting_structure": "a calculated one from the Alexandria database"}, "ground_state": {"method": "r²SCAN+rVV10", "program": "our DFT code", "energy_above_hull_meV_per_atom": 86, "magnetic_order": "none"}, "run_times": {"this_property": ["Our DFT code, r²SCAN+rVV10 single point with Bader charges (5 atoms, 800 k-points): 62 s on 4 vCPUs (Intel Xeon)."]}}